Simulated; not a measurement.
{"formula": "CaBiSbO6", "space_group": "P-31c", "property": "band gap under pressure", "method": {"name": "r²SCAN, from cells of slightly less and more volume with the shape and atoms relaxed, at 0 K", "program": "dft", "known_error": "In our tests of r²SCAN on nine mostly stiff crystals without moments, the gap's dE/d ln V was on average 1.0 eV from the measured one and its dE/dP 7 meV per GPa, though a soft crystal's error per GPa can be many times that."}, "notes": ["The slopes leave out spin–orbit coupling, which can change them.", "The remaining notes are on the crystal's structure and ground state.", "The gap in r²SCAN is typically 20 to 30% too narrow, by our tests."], "structure": {"cell": {"a": 5.399, "c": 10.014}, "sites": [["Ca", "2b", 0, 0, 0], ["Bi", "2c", "1/3", "2/3", 0.25], ["Sb", "2d", "2/3", "1/3", 0.25], ["O", "12i", 0.0154, 0.3719, 0.6386]], "relaxed_in": "r²SCAN", "starting_structure": "a calculated one from the Alexandria database"}, "values": {"gap_slope_with_pressure_meV_per_GPa": 28.5, "gap_slope_with_log_volume_eV": -2.51, "least_direct_gap_slope_with_log_volume_eV": -2.7, "hydrostatic_bulk_modulus_GPa": 87.9}, "ground_state": {"method": "r²SCAN", "program": "dft", "energy_above_hull_meV_per_atom": 40, "band_gap_eV": 2.21, "band_gap_with_spin_orbit_eV": 2.23, "magnetic_order": "none"}, "notes_on_the_results": {"notes": ["With 2% less and more volume (steps of 0.02 in ln V), and the shape and atoms relaxed, the pressure changes by +1.84 and −1.67 GPa, which is a bulk modulus of 87.9 GPa. Each 1% of volume changes a by 0.14% and c by 0.71%.", "The r²SCAN gap changes by +50 meV when squeezed and by −50 meV when stretched, so dE/d ln V is −2.51 eV and dE/dP is 28.5 meV per GPa.", "The least direct gap changes by +54 meV when squeezed and by −54 meV when stretched, so its dE/d ln V is −2.70 eV and its dE/dP is 30.7 meV per GPa."]}, "run_times": {"this_property": ["r²SCAN relaxation in a fixed cell, 5 runs (18 atoms, 196 k-points): from 9 s (1 step) to 14 s (4 steps) on 16 vCPUs (AMD EPYC), summing to 53 s.", "r²SCAN single point with band energies, 3 runs (18 atoms, 48 k-points, bands at 32 k-points): 14 to 16 s each on 4 vCPUs (AMD EPYC), summing to 45 s.", "Together these used 17 vCPU-minutes."]}}